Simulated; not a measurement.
{"formula": "TiSnO4", "space_group": "Cm", "property": "spin–orbit splittings at the band edges", "method": {"name": "r²SCAN with spin–orbit coupling", "program": "dft", "known_error": "In our tests on 11 semiconductors with no atom heavier than tellurium, r²SCAN's split-off energies were typically 5% under the measured ones (in Carrier and Wei, arXiv:cond-mat/0403409), while its gaps are usually too narrow, and its spin splittings have had only one test against measurement (Sakano et al., arXiv:1205.3005)."}, "notes": ["The bands, and so the gap, were made self-consistent with spin–orbit coupling, with no atom moved.", "The remaining notes are on the crystal's structure and ground state.", "The gap in r²SCAN is typically 20 to 30% too narrow, by our tests."], "structure": {"cell": {"a": 9.078, "b": 6.603, "c": 7.346, "beta": 112.33}, "sites": [["Ti", "2a", 0, 0, 0], ["Ti", "2a", 0.02, 0, 0.5073], ["Ti", "2a", 0.3414, 0, 0.8175], ["Sn", "2a", 0.343, 0, 0.317], ["Sn", "2a", 0.6761, 0, 0.1499], ["Sn", "2a", 0.6811, 0, 0.6532], ["O", "2a", 0.1153, 0, 0.7772], ["O", "2a", 0.2446, 0, 0.5303], ["O", "2a", 0.4383, 0, 0.1052], ["O", "2a", 0.5667, 0, 0.8463], ["O", "2a", 0.7909, 0, 0.4534], ["O", "2a", 0.9136, 0, 0.1893], ["O", "4b", 0.0144, 0.297, 0.4802], ["O", "4b", 0.1692, 0.1922, 0.1442], ["O", "4b", 0.351, 0.3019, 0.829]], "relaxed_in": "r²SCAN", "starting_structure": "a calculated one from the Materials Project"}, "values": {"r²SCAN_gap_without_the_coupling_eV": 2.43, "r²SCAN_gap_with_the_coupling_eV": 2.43, "valence_top_at": "Γ", "conduction_bottom_at": "Γ", "valence_spin_splitting_meV": 0, "valence_spin_splitting_coefficient_α_eV_Å": "under 0.05", "conduction_spin_splitting_meV": 0, "conduction_spin_splitting_coefficient_α_eV_Å": "under 0.05"}, "ground_state": {"method": "r²SCAN", "program": "dft", "energy_above_hull_meV_per_atom": 34, "magnetic_order": "none"}, "notes_on_the_results": {"notes": ["Without the coupling, neither edge is a threefold level that lies clear of the other bands, so no split-off energy is given.", "Spins at the valence edge: the band's two branches lie within 1 meV of each other. Near Γ they have no splitting that is linear in k, or one with a coefficient under 0.05 eV Å.", "Spins at the conduction edge: the band's two branches lie within 1 meV of each other. Near Γ they have no splitting that is linear in k, or one with a coefficient under 0.05 eV Å.", "The remaining notes are on the crystal's structure and ground state.", "Another structure of this formula, one from the Materials Project in space group Cmmm, lies 9 meV per atom below the crystal."]}, "run_times": {"this_property": ["r²SCAN+SOC single point with band energies (18 atoms, 48 k-points, with a search for the band edges over many further k-points): 37 s on 16 vCPUs (AMD EPYC)."]}}